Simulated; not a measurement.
{"formula": "Ba3Ag4Ga4", "space_group": "Immm", "property": "Bader charges", "method": {"name": "r²SCAN, with Bader's analysis of the density", "program": "our DFT code", "known_error": "In our tests on over 100 crystals, our DFT code's and VASP's mean charges of an element differed by 0.01 e in the median, and by about 0.3 e at most, in perchlorates, where our DFT code's match a calculation with all the electrons."}, "notes": ["Sites are numbered by element in the order of the structure's list, and are given only where an element's atoms differ by 0.05 e or more.", "A Bader charge is not an oxidation state: in a salt it's usually smaller, and in an alloy it also counts how the atoms share the space.", "Our own script averages the atoms' charges, and gives any maximum of the density on a bond between two like atoms of a non-metal or metalloid to those atoms.", "Electrons between the atoms, as in an electride, count as an atom's unless the density has a maximum there."], "values": {"mean_charges_e": {"Ba": 1.25, "Ag": -0.71, "Ga": -0.23}, "charges_of_unlike_sites_e": {"Ga1": -0.05, "Ga2": -0.41}, "mean_basin_volumes_Å3": {"Ba": 28.4, "Ag": 27.9, "Ga": 24.4}}, "structure": {"cell": {"a": 4.628, "b": 4.708, "c": 27.024}, "sites": [["Ba", "2a", 0, 0, 0], ["Ba", "4j", 0.5, 0, 0.3486], ["Ag", "4i", 0, 0, 0.4467], ["Ag", "4j", 0.5, 0, 0.1987], ["Ga", "4i", 0, 0, 0.2501], ["Ga", "4j", 0.5, 0, 0.1001]], "relaxed_in": "r²SCAN", "starting_structure": "a calculated one from the Alexandria database"}, "ground_state": {"method": "r²SCAN", "program": "our DFT code", "energy_above_hull_meV_per_atom": 89, "magnetic_order": "none"}, "run_times": {"this_property": ["Our DFT code, r²SCAN single point with Bader charges (11 atoms, 324 k-points): 11 s on 16 vCPUs (AMD EPYC)."]}}